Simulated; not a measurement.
{"formula": "Sr3Ag2Sn7", "space_group": "P2/m", "property": "Bader charges", "method": {"name": "r²SCAN, with Bader's analysis of the density", "program": "our DFT code", "known_error": "In our tests on over 100 crystals, our DFT code's and VASP's mean charges of an element differed by 0.01 e in the median, and by about 0.3 e at most, in perchlorates, where our DFT code's match a calculation with all the electrons."}, "notes": ["Sites are numbered by element in the order of the structure's list, and are given only where an element's atoms differ by 0.05 e or more.", "A Bader charge is not an oxidation state: in a salt it's usually smaller, and in an alloy it also counts how the atoms share the space.", "Our own script averages the atoms' charges, and gives any maximum of the density on a bond between two like atoms of a non-metal or metalloid to those atoms.", "Electrons between the atoms, as in an electride, count as an atom's unless the density has a maximum there.", "The values leave out spin–orbit coupling.", "The remaining notes are on the crystal's structure and ground state.", "r²SCAN puts grey tin, the reference for Sn, about 0.1 eV per atom too far below white tin, the metal (against the real difference in Mehl et al., arXiv:2010.07168). So a metal's formation energy can be about 0.1 eV too high for each Sn atom, as our fit to measured intermetallics also finds, with a wide scatter. That changes its energy above the hull only where elemental Sn is a competing phase."], "values": {"mean_charges_e": {"Sr": 1.38, "Ag": -0.6, "Sn": -0.42}, "charges_of_unlike_sites_e": {"Sr1": 1.3, "Sr2": 1.42, "Sn1": -0.29, "Sn2": -0.7, "Sn3": -0.33, "Sn4": -0.3}, "mean_basin_volumes_Å3": {"Sr": 20.7, "Ag": 25.2, "Sn": 32.5}}, "structure": {"cell": {"a": 4.757, "b": 4.798, "c": 15.09, "beta": 99.05}, "sites": [["Sr", "1a", 0, 0, 0], ["Sr", "2n", 0.3189, 0.5, 0.6382], ["Ag", "2m", 0.1344, 0, 0.2667], ["Sn", "1e", 0.5, 0.5, 0], ["Sn", "2m", 0.2238, 0, 0.4473], ["Sn", "2m", 0.4163, 0, 0.8336], ["Sn", "2n", 0.0808, 0.5, 0.1654]], "relaxed_in": "r²SCAN", "starting_structure": "a calculated one from the Alexandria database"}, "ground_state": {"method": "r²SCAN", "program": "our DFT code", "energy_above_hull_meV_per_atom": 55, "magnetic_order": "none"}, "notes_on_the_results": {"notes": ["The remaining notes are on the crystal's structure and ground state.", "The crystal's structure is within 0.1 Å of space group Cmmm."]}, "run_times": {"this_property": ["Our DFT code, r²SCAN single point with Bader charges (12 atoms, 270 k-points): 16 s on 16 vCPUs (AMD EPYC)."]}}